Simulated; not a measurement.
{"formula": "SrAuIn", "space_group": "Pnma", "property": "vacancy", "of": {"defect": "Au vacancy", "charge": 0}, "method": {"name": "r²SCAN supercell, relaxed in a fixed cell", "program": "dft", "known_error": "In 25 pure metals the vacancy's energy was 0.3 eV from the measured one on average and up to 1.1 eV off; no alloy or metallic compound was checked, and of magnetic compounds only two oxides, whose O vacancies were 0.3 and 0.9 eV too high."}, "notes": ["It is in a supercell of 48 atoms that repeats every 11.5 Å.", "Its cell was run without spin, so no moment was looked for.", "In the compound the chemical potential of Au is at most its element's, and wherever it is lower, the vacancy costs less by as much.", "The values leave out spin–orbit coupling."], "structure": {"cell": {"a": 7.728, "b": 4.798, "c": 8.504}, "sites": [["Sr", "4c", 0.0256, 0.25, 0.1831], ["Au", "4c", 0.2834, 0.25, 0.884], ["In", "4c", 0.1548, 0.25, 0.5663]], "relaxed_in": "r²SCAN", "starting_structure": "a calculated one from the Materials Project"}, "values": {"formation_energy_with_its_atom_put_in_its_element_eV": 1.74, "the_same_with_no_atom_moved_eV": 1.82, "element_as": "fcc Au (space group Fm-3m)", "change_of_net_moment_muB": null}, "ground_state": {"method": "r²SCAN", "program": "dft", "energy_above_hull_meV_per_atom": 0, "magnetic_order": "none"}, "notes_on_the_results": {"notes": ["Relaxing moves the nearest atoms: 4 In by between 0.12 Å inwards and 0.06 Å outwards; 5 Sr by between 0.06 Å inwards and 0.06 Å outwards.", "A learned potential (PET-OMat) gave DFT its first guess, and found no other low minimum by pushing the atoms around this vacancy."]}, "run_times": {"this_property": ["The learned potential PET-OMat, relaxations of a supercell with a vacancy (47 atoms, 1 defect position): 20 s on 16 vCPUs (Intel Xeon).", "r²SCAN relaxation in a fixed cell, 2 runs (16 k-points, 4 steps): 46 s (47 atoms) and 49 s (48 atoms) on 16 vCPUs (AMD EPYC).", "r²SCAN single point, 3 runs: from 17 s (12 atoms, 500 k-points) to 2.1 min (47 atoms, 5×5×5 k-mesh) on 16 vCPUs (AMD EPYC), summing to 2.9 min.", "r²SCAN single point (12 atoms, 64 k-points): 14 s on 4 vCPUs (AMD EPYC).", "Together these used 77 vCPU-minutes.", "Its runs, timed or not, include those on the perfect crystal, but not any shared ones behind its element's energy."]}}